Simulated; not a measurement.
{"formula": "NiRu2Al3", "space_group": "P4/mmm", "property": "relaxed structure and formation energy", "method": {"name": "r²SCAN", "program": "dft", "known_error": "On alloys and other crystals with few anions or none in our tests, it missed measured formation enthalpies by 0.05 eV per atom and volumes by 1.5% on average. Its competing phases and elements may have used any of our builds. Put on one zero, their energies agreed within 0.13 meV per atom in nine of ten, but about one magnetic run in fifty ended in another state."}, "notes": ["A learned potential took the relaxation's first steps, and DFT finished it. No distortion of lower symmetry was looked for, except any that an order of spins or orbitals brings, so the crystal may be unstable against one.", "The hull is built from a list of measured and predicted phases of these elements, in the same method. Most of those were relaxed by a learned potential and then loosely by DFT, which in a few left the potential's cell as it was.", "In our tests the cohesive energies of 22 transition metals missed by 0.4 eV per atom on average, and a compound carries its elements' errors in proportion.", "The states at the Fermi level are averaged over about 0.1 eV.", "A label such as Al1 counts that element's sites, in the structure's order.", "The formation energy is relative to ferromagnetic fcc Ni, hcp Ru and fcc Al."], "structure": {"cell": {"a": 2.976, "c": 8.683}, "sites": [["Ni", "1a", 0, 0, 0], ["Ru", "2g", 0, 0, 0.3258], ["Al", "1d", 0.5, 0.5, 0.5], ["Al", "2h", 0.5, 0.5, 0.1643]], "relaxed_in": "r²SCAN", "before_relaxation": {"source": "a calculated one from the Open Quantum Materials Database", "space_group": "P4/mmm", "cell": {"a": 3.004, "c": 8.753}, "sites": [["Ni", "1a", 0, 0, 0], ["Ru", "2g", 0, 0, 0.3259], ["Al", "1d", 0.5, 0.5, 0.5], ["Al", "2h", 0.5, 0.5, 0.1654]]}}, "values": {"formation_energy_eV_per_atom": -0.731, "energy_above_hull_meV_per_atom": 51, "cohesive_energy_eV_per_atom": 5.4, "band_gap_eV": 0.0, "states_at_fermi_level_per_eV_per_atom": 0.51, "unenhanced_sommerfeld_coefficient_mJ_per_K2_per_mol_of_atoms": 1.2, "density_g_per_cm3": 7.38, "volume_Å3_per_atom": 12.82, "magnetic_order": "none", "dimensions_of_bonding": 3, "is_polar": false, "nearest_neighbours_Å": {"Ru–Al": 2.53, "Ni–Al": 2.54}, "neighbours": {"Ni": "8 Al at 2.54 Å, 2 Ru at 2.83 Å and 4 Ni at 2.98 Å", "Ru": "8 Al (4 at 2.53 and 4 at 2.59 Å), 1 Ni at 2.83 Å and 5 Ru (4 at 2.98 and 1 at 3.03 Å)", "Al1": "8 Ru at 2.59 Å and 6 Al (2 at 2.92 and 4 at 2.98 Å)", "Al2": "4 Ru at 2.53 Å, 4 Ni at 2.54 Å and 6 Al (1 at 2.85, 1 at 2.92 and 4 at 2.98 Å)"}, "lowest_mixture_of_other_formulas": [{"formula": "NiRu3Al4", "space_group": "Pmmm", "share_of_atoms": 0.667, "formation_energy_eV_per_atom": -0.759, "structure_is_from": "Alexandria"}, {"formula": "NiRuAl2", "space_group": "P4/mmm", "share_of_atoms": 0.333, "formation_energy_eV_per_atom": -0.778, "structure_is_from": "OQMD"}], "energy_above_that_mixture_meV_per_atom": 34}, "notes_on_the_results": {"notes": ["The crystal lies 51 meV per atom above another structure of this formula, one from Alexandria in space group Cmmm. That structure has a formation energy of −0.782 eV per atom and 12.8 Å³ per atom, and is listed with 6 atoms in its primitive cell. On its own mesh of k-points, that structure's gap is zero in r²SCAN.", "No lower state came from starting with parallel or opposed spins."]}, "run_times": {"relaxation_and_ground_state": ["The learned potential PET-OMat, first guess at the structure, which DFT may not use (6 atoms): 9 s on 4 vCPUs (AMD EPYC).", "r²SCAN single point, 12 runs: from 5 s (6 atoms, 400 k-points, light settings) to 19 s (12 atoms, 200 k-points, spin-polarised, light settings) on 4 vCPUs (Intel Xeon), summing to 2.3 min.", "r²SCAN relaxation (6 atoms, 486 k-points, 7 steps): 14 s on 4 vCPUs (Intel Xeon).", "r²SCAN single point with band energies (6 atoms, 588 k-points, bands at 256 k-points): 9 s on 4 vCPUs (Intel Xeon).", "Together these used 11 vCPU-minutes."]}}